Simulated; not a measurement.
{"series": "Splitting the dimer of M(OEt), in the gas", "what_changes": "the central atom, M", "about": "These values are gathered from the members' own records, and the series may have further members that aren't given here. A pair of members is compared in the methods that have both. The methods disagree on it if two put it in opposite orders, each by more than any stated margin, and it's otherwise too close to tell if one is within that margin. Signs are counted likewise. A percentage is null where the mean size is within the margin. Agreement between methods doesn't show that they're right.", "quantities": [{"quantity": "the reaction's enthalpy at 298 K, in kJ/mol", "methods_and_checks": ["Single points, in Gaussian bases, on PBE0-D3(BJ) structures, with shared vibrational and spin–orbit terms. CCSD(T) is in a triple-zeta basis, with MP2's correction to quadruple zeta. A member may never have been made. The check that follows covers only the members that are marked as within it. On 20 measured enthalpies of splitting dimers (halides of Li, Na, K, Al, Ga, In, Sn and Fe, and Al2Me6), ωB97M-V is off by a mean of 5 kJ/mol (3.1%), and passes the marks that were set beforehand."], "members": [{"member": "Li(OEt)", "note": "The dimer is bridged by 2 OEt.", "ωB97M-V": 236.2, "PBE0-D3(BJ)": 241.4, "r²SCAN-D4": 236.7, "ωB97M(2)": 236.8, "CCSD(T)": 241.1}, {"member": "Cu(OEt)", "note": "The dimer is bridged by 1 OEt. ωB97M-V's reaction energy is 35 kJ/mol below CCSD(T)'s 255 (both electronic), so the main value is unsure.", "ωB97M-V": 216.7, "PBE0-D3(BJ)": 218.3, "r²SCAN-D4": 243.4, "ωB97M(2)": 245.2, "CCSD(T)": 251.5}, {"member": "Ag(OEt)", "note": "The dimer is bridged by 2 OEt.", "ωB97M-V": 183.1, "PBE0-D3(BJ)": 166.2, "r²SCAN-D4": 170.3, "ωB97M(2)": 185.2, "CCSD(T)": 181.0}, {"member": "Ga(OEt)", "note": "The dimer is bridged by 2 OEt.", "ωB97M-V": 124.2, "PBE0-D3(BJ)": 121.3, "r²SCAN-D4": 127.5, "ωB97M(2)": 125.6, "CCSD(T)": 128.5}, {"member": "In(OEt)", "note": "The dimer is bridged by 2 OEt.", "ωB97M-V": 157.8, "PBE0-D3(BJ)": 149.1, "r²SCAN-D4": 158.0, "ωB97M(2)": 159.1, "CCSD(T)": 160.4}], "agreement": {"margin": 4.0, "all methods": {"on_each_member's_sign": {"agree": 5, "disagree": 0}, "on_each_pair's_order": {"agree": 9, "disagree": 1}}, "PBE0-D3(BJ) against ωB97M-V": {"on_each_member's_sign": {"agree": 5, "disagree": 0}, "on_each_pair's_order": {"agree": 10, "disagree": 0}, "mean_difference": -4.34, "mean_absolute_difference_as_percent_of_the_mean_size": 3.8, "mean_absolute_difference_in_changes_between_members_as_percent_of_their_mean_size": 19.3}, "r²SCAN-D4 against ωB97M-V": {"on_each_member's_sign": {"agree": 5, "disagree": 0}, "on_each_pair's_order": {"agree": 9, "disagree": 1}, "mean_difference": 3.58, "mean_absolute_difference_as_percent_of_the_mean_size": 4.7, "mean_absolute_difference_in_changes_between_members_as_percent_of_their_mean_size": 29.0}, "ωB97M(2) against ωB97M-V": {"on_each_member's_sign": {"agree": 5, "disagree": 0}, "on_each_pair's_order": {"agree": 9, "disagree": 1}, "mean_difference": 6.78, "mean_absolute_difference_as_percent_of_the_mean_size": 3.7, "mean_absolute_difference_in_changes_between_members_as_percent_of_their_mean_size": 20.0}, "CCSD(T) against ωB97M-V": {"on_each_member's_sign": {"agree": 5, "disagree": 0}, "on_each_pair's_order": {"agree": 9, "disagree": 1}, "mean_difference": 8.9, "mean_absolute_difference_as_percent_of_the_mean_size": 5.3, "mean_absolute_difference_in_changes_between_members_as_percent_of_their_mean_size": 26.9}}}]}